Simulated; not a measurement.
{"formula": "Li8PtO6", "space_group": "R-3", "property": "Bader charges", "method": {"name": "r²SCAN, with Bader's analysis of the density", "program": "our DFT code", "known_error": "In our tests on over 100 crystals, our DFT code's and VASP's mean charges of an element differed by 0.01 e in the median, and by about 0.3 e at most, in perchlorates, where our DFT code's match a calculation with all the electrons."}, "notes": ["A Bader charge is not an oxidation state: in a salt it's usually smaller, and in an alloy it also counts how the atoms share the space.", "Our own script averages the atoms' charges, and gives any maximum of the density on a bond between two like atoms of a non-metal or metalloid to those atoms.", "The values leave out spin–orbit coupling.", "The remaining notes are on the crystal's structure and ground state.", "In our tests on compounds of Rh, Ir, Pd, Pt or Au with oxygen or a halogen, the gap in r²SCAN was typically 30 to 50% narrower than HSE06's, which may itself be too wide."], "structure": {"cell": {"a": 5.391, "c": 14.95}, "sites": [["Li", "6c", 0, 0, 0.3424], ["Li", "18f", 0.0172, 0.3158, 0.2158], ["Pt", "3a", 0, 0, 0], ["O", "18f", 0.0122, 0.3168, 0.0803]], "relaxed_in": "r²SCAN", "starting_structure": "a calculated one from the Materials Project"}, "values": {"mean_charges_e": {"Li": 0.88, "Pt": 1.45, "O": -1.41}, "mean_basin_volumes_Å3": {"Li": 2.8, "Pt": 12.8, "O": 15.0}}, "ground_state": {"method": "r²SCAN", "program": "our DFT code", "energy_above_hull_meV_per_atom": 0, "magnetic_order": "none"}, "run_times": {"this_property": ["Our DFT code, r²SCAN single point with Bader charges (15 atoms, 7×7×7 k-mesh): 9 s on 4 vCPUs (AMD EPYC)."]}}